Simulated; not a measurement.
{"defect": "a vacancy of O", "place": "4.6 Å from the electrode's outer plane at interface 1, in the orthorhombic Hf₀.₅Zr₀.₅O₂", "stack": "orthorhombic Hf₀.₅Zr₀.₅O₂ between W(001) electrodes with 6.0 more O per nm²", "series": ["A vacancy of O (3-fold in the interior), in a stack of orthorhombic Hf₀.₅Zr₀.₅O₂ between W(001) electrodes with 6.0 more O per nm², by its depth"], "model": "The clean cell has 274 atoms and an area of 133 Å², with sides of 11.4 and 11.7 Å. It repeats the electrode and the oxide with no vacuum, so it's a shorted capacitor with two interfaces, whose outer planes of metal are 18.6 Å apart. The electrode is 6 atomic planes of bcc W(001). It's strained by +3.0% and −1.2% in the plane, to fit the oxide, which has r²SCAN's lattice. The oxide has 8 O atoms beyond its formula for each interface. Its interior is polarised across the layers, from interface 2 towards interface 1, and its planes of Hf and Zr alternate. From interface 1 to 2, its planes of 10 cations have 18, 20, 20, 20, 20, 20 and 18 O atoms before, between and after them. The learned potential PET-MAD annealed its faces from 2200 K, with springs that kept the electrode whole and the layers from mixing. r²SCAN took the lowest of 3 such stacks, tried 14 local disturbances on it (none of the last round lowered it by over 0.06 eV), and relaxed its atoms and period. It is one model, and a real interface has many structures. ", "method": "Plane-wave PAW DFT, with waves that fade out about a cutoff of 510 eV and end at 561, a shifted 2×2×1 k-mesh and 0.2 eV of Gaussian smearing, extrapolated to none. The meta-GGA r²SCAN and the screened hybrid HSE06 each relaxed all the atoms, and the meta-GGA LAK is a single point on r²SCAN's structures. Each functional's last run had a search for lower electronic states, and a free spin unless a note says otherwise. A hybrid gives the oxide the widest gap of these, and is the least suited to the metal. The learned potential PET-MAD relaxed 8 starts at this site. r²SCAN relaxed 2 of the resulting forms and the unrelaxed site, and then the lowest with its ions moved as for a higher and a lower charge. HSE06 began from r²SCAN's lowest, from any near rival of another charge, from the unrelaxed site, and with those moves if a level lay near the Fermi level. Before r²SCAN's lowest form was chosen, another learned potential relaxed 64 distortions of the best so far, which gave no new form to try. The lattice is the clean stack's. Every formation energy includes r²SCAN's step to a 4×4×1 mesh, which is −0.02 eV. The oxide's band edges are its bulk's in the same functional, lined up by the potential at its inner atoms. The cell is neutral, so any charge on the defect comes from the electrodes, whose Fermi level sets it. Every value is for this cell's 7.5 × 10¹³ defects per cm², with no correction to a lone defect. Inside the oxide that density favours smaller charges, lowers a positive defect's levels and raises a negative one's. No value has vibrations or temperature.", "known_errors": "Against 10 measured barriers for electrons, in stacks with stoichiometric interfaces, HSE06 was 1.34 eV off on average (42% of their size), mostly too low. That failed our check, as it did no better between like cases than predicting no change. Against 8 measured barriers for electrons, in stacks with oxidised interfaces, HSE06 was 0.80 eV off on average (25% of their size), mostly too low. That failed our check, as it did no better between like cases than predicting no change. A defect's shift of the barrier had the measured sign in 9 of 9 cases in HSE06, as a median over sites, though 7 of those medians were under 0.1 eV. No formation energy or size of a shift was checked. Where this model's barriers differ from a real gate's, a defect inside the oxide can take another charge there, and its energy differs by about its charge times that. In r²SCAN, doubling the cell's area (at one k-point) lowered the formation energies of charged defects inside the oxide by 0.07 to 0.21 eV in HfO₂ (four cases, averaging 3.5% of their mean size) and by 0.4 to 0.5 eV in SiO₂ (three, 23%). It moved two in amorphous Al₂O₃ by −0.1 and +0.7 eV, the second of which had rebuilt the small cell's glass, and two at an interface by up to 0.06 eV. A harder search, from other random starts, agreed within 0.02 eV in 22 of 23 sampled cases, and lowered one O vacancy in a glass by 1.4 eV (23%). Both used only PET-MAD. Further starts from another learned potential lowered 5 of 50 cases by over 0.1 eV, by a median of 0.4 eV (19%) and up to 4.8, and the method says whether this case had those. No search annealed, so a lower form can still be missed, above all in a glass.", "conventions": "A formation energy exchanges atoms with O₂ molecules. Edges and peaks count from the Fermi level, and the near atoms' places from the defect, with z rising through the oxide from interface 1 to 2. The barrier runs from the Fermi level to the oxide's conduction edge, and HSE06's is for its own relaxed stack. The bands' shift fades towards a far electrode because the two are shorted. A peak is one in the density of Kohn–Sham states on the oxide's atoms near the defect, between −5 and +2.8 eV, and isn't a charge transition level. An orbital of both spins that lay wholly on those atoms would count as two states. The defect's charge state counts from the clean site, and is inferred from the count of electrons, the spin and the electrode's gain of Bader electrons, where those agree. Other charge states are given if they were found within 0.7 eV in r²SCAN, or 0.35 in HSE06. The electrode's gain is a tenth to four fifths of the charge, since the oxide's polarisation offsets part of it, and its outer layer can take part. The energy of moving this site's O atom elsewhere is the vacancy's formation energy plus that of the O in its new place, in a separate cell with r²SCAN's structure, so the two don't interact. A negative scavenging energy means that the electrode's interior would take it. An O that is added at the interface often takes another's site and pushes that one along it or into the oxide, so its energy depends on this model's structure.", "the_site_in_the_clean_stack_in_r²SCAN": [{"atom": "O112", "bonds_angstrom": ["Hf 2.04", "Hf 2.09", "Zr 2.17"], "bader_charge": -1.36}], "formation_energy_eV": {"HSE06": 5.38, "LAK": 5.85, "r²SCAN": 5.81}, "inferred_charge_state": {"HSE06": "+2", "LAK": "+2", "r²SCAN": "+2"}, "scavenging_energies_eV": {"between the electrode's inner atoms": {"HSE06": 5.66, "LAK": 6.15, "r²SCAN": 5.7}}, "moving_its_O_to_the_nearer_interface_eV": {"HSE06": 1.5, "LAK": 1.7, "r²SCAN": 1.63}, "electron_barrier_of_the_clean_interface_eV": {"HSE06": 1.66, "LAK": 1.27, "r²SCAN": 1.24}, "agreement_of_the_functionals": {"formation_energy": "the same sign in all, with a spread of 0.47 eV, or 8% of its mean size"}, "relaxed_structure": {"HSE06": {"bonds_angstrom": {"Hf123": {"O135": 2.04, "O142": 2.06, "O132": 2.07, "O111": 2.09, "O106": 2.18, "O101": 2.2, "O141": 2.75}, "Hf122": {"O99": 1.98, "O141": 2.02, "O133": 2.06, "O113": 2.09, "O104": 2.17, "O129": 2.26}, "Zr92": {"O82": 2.01, "O81": 2.06, "O99": 2.1, "O264": 2.16, "O260": 2.16, "O102": 2.27, "O111": 2.76}}, "distances_across_the_vacancy_angstrom": {"Hf122–Zr92": {"now": 3.83, "clean": 3.46}, "Hf123–Hf122": {"now": 3.93, "clean": 3.69}, "Hf123–Zr92": {"now": 4.05, "clean": 3.72}}, "new_bonds_between_host_atoms_angstrom": {"Zr92–O111": 2.76, "Hf123–O141": 2.75}, "broken_bonds_angstrom": {"Zr89–O99": 3.43}, "largest_move_of_a_host_atom_angstrom": {"within 5 Å": 1.01, "beyond": 0.18}, "near_atoms_angstrom": {"O99": [-1.3, 0.9, -0.23], "Hf122": [-0.09, 2.03, 0.86], "O111": [-0.68, -2.12, 0.05], "Hf123": [1.11, -1.7, 1.03], "Zr92": [-1.24, -0.31, -1.95], "O141": [0.63, 0.73, 2.22], "O101": [2.48, -0.72, -0.37], "O81": [0.68, 0.13, -2.55], "O113": [1.66, 2.14, -0.29], "O102": [-2.88, -0.99, -0.53], "O142": [-0.12, -1.66, 2.69], "O129": [-1.89, 1.54, 2.12], "Zr93": [2.52, 0.82, -1.95], "Hf119": [-3.39, 0.64, 0.75], "O260": [-1.5, 1.69, -2.75], "O132": [2.65, -0.95, 2.18], "Zr152": [-1.2, -0.05, 3.38], "O264": [-0.8, -2.3, -2.65], "O106": [1.51, -3.25, -0.44], "O104": [-0.51, 3.68, -0.5], "O82": [-2.92, -0.83, -2.93], "O133": [-0.45, 3.69, 2.01], "O135": [1.6, -3.39, 2.06]}}, "r²SCAN": {"bonds_angstrom": {"Hf123": {"O135": 2.04, "O142": 2.06, "O132": 2.07, "O111": 2.09, "O106": 2.18, "O101": 2.18, "O141": 2.76}, "Hf122": {"O99": 1.98, "O141": 2.02, "O133": 2.05, "O113": 2.09, "O104": 2.16, "O129": 2.26}, "Zr92": {"O82": 2.02, "O81": 2.06, "O99": 2.11, "O264": 2.17, "O260": 2.18, "O102": 2.25, "O111": 2.66}}, "distances_across_the_vacancy_angstrom": {"Hf122–Zr92": {"now": 3.83, "clean": 3.45}, "Hf123–Hf122": {"now": 3.94, "clean": 3.7}, "Hf123–Zr92": {"now": 4.01, "clean": 3.72}}, "new_bonds_between_host_atoms_angstrom": {"Zr92–O111": 2.66, "Hf123–O141": 2.76}, "broken_bonds_angstrom": {"Zr89–O99": 3.4}, "largest_move_of_a_host_atom_angstrom": {"within 5 Å": 0.98, "beyond": 0.21}}}, "other_minima_without_the_electronic_search": {"HSE06": [{"eV_higher": 1.15}]}, "electrons": {"HSE06": {"oxide_edges_nearest_the_defect_in_the_clean_stack_eV": {"valence": -3.85, "conduction": 1.72}, "those_edges_as_the_layer_of_defects_shifts_them_eV": {"valence": -4.14, "conduction": 1.43}, "peaks_that_it_adds_in_that_gap": "none found", "bader_electrons_gained_by_the_electrode": 0.77, "bader_charges": {"Hf123": 2.74, "Hf122": 2.74, "Zr92": 2.68}, "their_changes_from_the_clean_stack": {"Hf123": -0.04, "Hf122": -0.03, "Zr92": -0.04}, "spin_on_the_near_atoms_muB": 0.0, "shift_of_the_oxide's_bands_eV_by_distance_from_that_interface": {"4 Å": -0.27, "8 Å": -0.28, "10 Å": -0.25, "13 Å": -0.19, "15 Å": -0.19}}, "LAK": {"oxide_edges_nearest_the_defect_in_the_clean_stack_eV": {"valence": -3.22, "conduction": 1.35}, "those_edges_as_the_layer_of_defects_shifts_them_eV": {"valence": -3.51, "conduction": 1.07}, "peaks_that_it_adds_in_that_gap": "none found", "bader_electrons_gained_by_the_electrode": 0.76, "bader_charges": {"Hf123": 2.74, "Hf122": 2.74, "Zr92": 2.67}, "their_changes_from_the_clean_stack": {"Hf123": -0.05, "Hf122": -0.04, "Zr92": -0.04}, "spin_on_the_near_atoms_muB": 0.01, "shift_of_the_oxide's_bands_eV_by_distance_from_that_interface": {"4 Å": -0.25, "8 Å": -0.26, "10 Å": -0.24, "13 Å": -0.18, "15 Å": -0.19}}, "r²SCAN": {"oxide_edges_nearest_the_defect_in_the_clean_stack_eV": {"valence": -3.13, "conduction": 1.32}, "those_edges_as_the_layer_of_defects_shifts_them_eV": {"valence": -3.4, "conduction": 1.05}, "peaks_that_it_adds_in_that_gap": "none found", "bader_electrons_gained_by_the_electrode": 0.73, "bader_charges": {"Hf123": 2.69, "Hf122": 2.69, "Zr92": 2.64}, "their_changes_from_the_clean_stack": {"Hf123": -0.05, "Hf122": -0.04, "Zr92": -0.04}, "spin_on_the_near_atoms_muB": 0.0, "shift_of_the_oxide's_bands_eV_by_distance_from_that_interface": {"4 Å": -0.24, "8 Å": -0.25, "10 Å": -0.23, "13 Å": -0.17, "15 Å": -0.18}}}, "run_times": ["search of the defect's forms with the learned potential PET-MAD, 3 runs (273 to 275 atoms): 283 to 685 s each on 16 vCPUs (AMD EPYC).", "relaxation with r²SCAN, 19 runs (273 to 275 atoms): 97 to 1,426 s each on 32 vCPUs (AMD EPYC).", "single point with r²SCAN, 8 runs (273 to 275 atoms): 347 to 1,946 s each on 32 vCPUs (AMD EPYC).", "relaxations with a learned potential, and not DFT, 3 runs (273 to 275 atoms): 10 to 16 s each on one shared H100.", "single point with HSE06, 4 runs (273 to 275 atoms): 194 to 322 s each on one H200.", "relaxation with HSE06, 2 runs (273 to 274 atoms): 59 to 82 s each on one H100.", "relaxation with HSE06 (273 atoms): 58 s on one H200.", "single point with LAK, 4 runs (273 to 275 atoms): 2,648 to 4,591 s each on 32 vCPUs (AMD EPYC).", "survey of an interstitial's places with the learned potential PET-MAD, 2 runs (275 atoms): 231 to 236 s each on 16 vCPUs (AMD EPYC).", "single point with HSE06 (275 atoms): 549 s on one H100.", "single point with PBEsol, 3 runs (274 to 275 atoms): 509 to 929 s each on 32 vCPUs (AMD EPYC)."]}